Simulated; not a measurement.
{"formula": "C5H5NOS", "space_group": "Pna2_1", "property": "spin–orbit splittings at the band edges", "method": {"name": "r²SCAN with spin–orbit coupling", "program": "dft", "known_error": "In our tests on 11 semiconductors with no atom heavier than tellurium, r²SCAN's split-off energies were typically 5% under the measured ones (in Carrier and Wei, arXiv:cond-mat/0403409), while its gaps are usually too narrow, and its spin splittings have had only one test against measurement (Sakano et al., arXiv:1205.3005)."}, "notes": ["The bands, and so the gap, were made self-consistent with spin–orbit coupling, with no atom moved.", "Coordinates of k are in the reciprocal axes of the conventional cell.", "The remaining notes are on the crystal's structure and ground state.", "In a crystal of molecules, the gap in r²SCAN+rVV10 was typically 35 to 45% narrower than by G₀W₀ in our tests."], "caution": "The crystal's structure or ground state is in some doubt; see the notes after the results.", "structure": {"cell": {"a": 22.378, "b": 3.713, "c": 6.397}, "sites": [["C", "4a", 0.0507, 0.2351, 0], ["C", "4a", 0.0987, 0.5122, 0.4336], ["C", "4a", 0.1119, 0.2367, 0.0692], ["C", "4a", 0.1342, 0.3554, 0.2598], ["C", "4a", 0.2178, 0.164, 0.1155], ["H", "4a", 0.019, 0.3725, 0.1051], ["H", "4a", 0.0608, 0.6689, 0.3765], ["H", "4a", 0.0811, 0.2998, 0.5353], ["H", "4a", 0.1271, 0.6852, 0.5288], ["H", "4a", 0.2353, 0.6017, 0.5958], ["O", "4a", 0.0336, 0.0919, 0.8379], ["N", "4a", 0.1943, 0.309, 0.2831], ["S", "4a", 0.1693, 0.0687, 0.9173]], "relaxed_in": "r²SCAN+rVV10", "starting_structure": "a measured one from the Crystallography Open Database"}, "values": {"r²SCAN_gap_without_the_coupling_eV": 3.01, "r²SCAN_gap_with_the_coupling_eV": 3.01, "valence_top_at": "Γ", "conduction_bottom_at": "near k = (0.5, 0.5, 0.04)", "valence_spin_splitting_meV": 0, "valence_spin_splitting_coefficient_α_eV_Å": "under 0.05", "conduction_spin_splitting_meV": 0}, "ground_state": {"method": "r²SCAN+rVV10", "program": "dft", "energy_above_hull_meV_per_atom": 255, "magnetic_order": "none"}, "notes_on_the_results": {"notes": ["Without the coupling, neither edge is a threefold level that lies clear of the other bands, so no split-off energy is given.", "Spins at the valence edge: the band's two branches lie within 1 meV of each other. Near Γ they have no splitting that is linear in k, or one with a coefficient under 0.05 eV Å. The fit gives about 0.005, which is too small to be resolved here.", "Spins at the conduction edge: the band's two branches lie within 1 meV of each other. The edge lies 0.041 Å⁻¹ from the zone-boundary point k = (0.5, 0.5, 0), where time reversal makes them meet, and 3.6 meV lower than the band there. That is more than the splitting, so the edge has been moved by something else, and no linear coefficient describes it.", "The remaining notes are on the crystal's structure and ground state.", "Its volume ends 10% smaller than in the measured structure from which it began. The calculation leaves out thermal and zero-point expansion.", "Learned potentials relaxed some other structures of this formula and put them higher, and DFT didn't calculate them, so one may still be lower."]}, "run_times": {"this_property": ["r²SCAN single point (52 atoms, 18 k-points): 22 s on 4 vCPUs (AMD EPYC).", "r²SCAN single point (52 atoms, 80 k-points): 15 s on 16 vCPUs (AMD EPYC).", "r²SCAN single point with band energies, 3 runs (52 atoms, 18 k-points): from 8 s (bands at 7 k-points) to 37 s (bands at 40 k-points) on 16 vCPUs (AMD EPYC), summing to 66 s.", "r²SCAN+SOC single point with band energies (52 atoms, 18 k-points, with a search for the band edges over many further k-points): 93 s on 16 vCPUs (AMD EPYC).", "Together these used 48 vCPU-minutes."]}}